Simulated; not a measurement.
{"film": "Ru", "face": "Ru(0001)", "precursor": "Ru(EtCp)(dmpd)", "co_reactants": ["(CH3)3CNH2"], "abbreviations": {"dmpd": "2,4-dimethylpentadienyl, C7H11", "Hdmpd": "2,4-dimethyl-1,3-pentadiene, C7H12", "EtCpH": "1-ethylcyclopentadiene, C7H10", "EtCp": "ethylcyclopentadienyl, C7H9"}, "about": "A calculated cycle of thermal atomic layer deposition (ALD), in growth on one face of the film itself, so it says nothing of nucleation on another material. Its values are calculated, and use a measurement only where they say so. The precursor and the process may never have been tried, and volatility wasn't calculated. * marks an adsorbed species, (g) a gas and (s) a solid. Formulas show which atoms are joined, and no multiple bonds.", "caveat": "In rev-vdW-DF2's tests of this slab with Cl, CO and an adatom, a finer k-mesh than the energies' moved an energy of adsorption by up to 0.01 eV (0.5%), a wider cell (where the site was the same) by 0.01 eV (0.6%), and more held layers by 0.07 eV (3.3%), where the percentages are of those energies' mean size.", "series": ["Thermal ALD on Ru(0001) with (CH3)3CNH2, in which the metal's precursor changes", "Thermal ALD on Ru(0001) from Ru(EtCp)(dmpd), in which the co-reactant changes", "Thermal ALD from Ru(EtCp)(dmpd) and (CH3)3CNH2, in which the film or its face changes"], "conditions": "Ru(EtCp)(dmpd) at 10 Pa for 2 s, then (CH3)3CNH2 at 100 Pa for 10 s, each followed by 5 s in vacuum.", "method": {"slab": "The slab was cut from the crystal at rev-vdW-DF2's lattice (a = 2.711, c = 4.276 Å), and is 6.4 Å thick, with its lowest 50% of atoms held.", "dft": "Plane-wave PAW DFT in our DFT code. Each adsorbed fragment and each step was calculated alone on a slab about 11 to 14 Å wide. Learned potentials proposed poses and paths, and rev-vdW-DF2 gave the structures and the adsorbates' harmonic vibrations. r²SCAN+rVV10, optB88-vdW and RPBE are single points on those. optB88-vdW is close kin to rev-vdW-DF2, so their agreement shows little. RPBE has no dispersion, and can leave a molecule unbound on those structures, which acts as a false barrier to its landing, so its kinetics means little for bulky precursors.", "network": "The steps were listed by rule: the loss of each ligand, the scissions of small fragments, chosen transfers of H and of ligands, and the ways to volatile products. A step outside that list may be faster. A metal complex or silane that any of our cycles doses is taken only in the pose in which it lands, even where a step makes it on the face. Some have a form that is lower by 0.2 to about 2 eV, so such a step can be far too slow. A larger ligand breaks down only by the one or two routes that a rough search with the learned potential PET-MAD found easiest, and takes H in one order. That choice matters: for one Ru precursor, adding other cycles' carbon fragments cut the growth 7 to 600 times, and the precursor's own deposition thousands of times.", "rates": "Harmonic transition-state theory, on the adsorbates' own modes less a saddle's lowest, with those under 50 cm⁻¹ raised to that, and ideal gases with their full entropy. There's no tunnelling, and equivalent paths count once. Diffusion and a molecule's landing in its adsorbed state are assumed to have no barrier. An atom joins or leaves a solid, with no barrier, as a bare adatom. On a flat face a lone one usually lies well above the solid, so the last ligand may leave more easily at a real step or island. A metal atom can also do so with one of the face's O, as at a kink, and in a further run with one halogen. Either can give etching, which may or may not be real. Where DFT's layers of a compound film's own elements, or of Al or Zn, gather into islands, atoms also pass straight between those and the solids, which can speed etching as well as growth, though a step's values are a lone adatom's. Other atoms first have to leave theirs.", "simulation": "Our own mean-field rate equations, with 15 sites a nm² and nothing fitted to measurements, ran from the clean face for up to 100 cycles. Residues can go on building up for thousands, so even a growth that isn't marked as still changing may later fall, or stop. By-products never return, one with a metal, Si or B but no C or H leaves no faster than its vapour pressure in that functional allows (where it isn't also a reactant, and the calculated solids and 100 Pa of O2 can make it up; RPBE's is often many powers of ten above the others', and can give false etching), and the face keeps its structure. In a cycle, residues stay on top and block the face, and a solid that their chemical potentials favour is only noted. The precursor was also run by itself, on the steps that all its cycles on this face share, and once more with its metal's carbides, nitrides, oxides and phosphides free to grow and one atomic layer of the film within reach. Any carbon of its own can also become graphite, with no barrier, in a third such run, and in no other. In those three its own O, and its N except on a nitride, are crowded as its other fragments are. No other solid has a surface of its own, so the model can miss the growth of an oxide that ends a real window. The cycles ended sooner only where they repeated exactly, or were very slow to integrate. Any others are marked as still changing if their deposit varied by over 5% plus 0.005 atoms a nm² in the last 30, unless they swing. A swing's mean can depend on the time steps. Bare foreign adatoms that are under 1e-20 a site name no solid, unless the face also holds islands of them, or bare carbon chains.", "crowding": "A fragment's binding weakens as in DFT's layers of it, or of one with the same two or more atoms other than H, and steeply beyond the densest, which a small cell can make too sharp for a large ligand. Any other, and NH3, is raised by the layer's spreading pressure times its van der Waals footprint, and if it's volatile by at most its binding. Any attraction in DFT's layers is left out, unless single atoms gather into islands. A gas with a calculated vapour pressure counts as volatile above 1e-4 Pa, a sharp switch that can itself start or stop the growth. Only this cycle's own layers lend their curves, so another cycle on this face may crowd the same fragment differently. A molecule that may lie on top of the layer takes almost no room, so one that evaporates slowly can pile up past a layer. A metal complex's saddle is raised as its reactants are, and any other by the mean of its two sides. There are no hydrogen bonds between unlike species, so NH3 and H2O are hindered too much. In 5678 of our rev-vdW-DF2 calculations of a fragment or a saddle in a layer of another, made after this rule was chosen, the mean rise was 0.52 eV, and 0.80 eV by this rule, whose mean error was 0.50 eV (77% of the rises' mean size). 40% of those layers were of O, CO, Cl or F, and 75% on pure metals. A full layer can jam, since a step's products need their whole size in it, which can give a false lack of growth. Growth can be very sensitive to those sizes: making one residue 7% smaller cut one cycle's a hundredfold, and giving fragments that differ only in H their own sizes, in place of one, moved some onsets by over 200 K, in several functionals alike. The model also assumes that H crowds only H, that bare metal atoms crowd only each other, that a co-reactant's own O, N, halogen, Si, B, Al or Zn species crowd only each other (but for O beside a halide or oxide precursor), and that all the rest crowd each other. In DFT's layers those groups do crowd each other. The assumption stands in for a real layer's defects and for reactions on top of it, so the groups' amounts can add up to more than a real face holds. One further run has a single group. Where a layer was calculated in two cells, and its lone fragment binds more strongly in the wider one than in the narrower, that gain is left out, as is any smaller repulsion."}, "checks_against_measurements": ["This model missed our pass mark against published processes (70% of each outcome right, and temperatures within 50 K, better than guessing their median and 75% in order). So did an earlier version, whose cases guided its changes. It ran at its own doses, on flat faces, and is fitted to no case, but wasn't built blind to any. Growth counted, self-limited or not, at any temperature that the paper tried, unless one foreign solid stayed favoured. The figures are rev-vdW-DF2's. Its new cases are too few for a pass. Of 6 processes that grew the metal, it grew it in 3, but all of those are just old cases with one more dose. In 6 that grew an oxide or a nitride, it grew no metal, but nothing else either. For 7 precursors, its temperatures of decomposition were a mean 219 K from the published ones (42% of the absolute temperature; +162 K with its sign), or 120 K (23%; +40 K) if their carbon can become graphite, against 85 K for guessing their median. Many of the published ones are only upper bounds, and one is disputed. On the old cases, which are no test of the changes, it grew the metal in 19 of the 24 that did (RPBE in 4, and rev-vdW-DF2 in 2 if every adsorbate crowds every other), and wrongly in 3 of the 11 that didn't. It was off by 78 K (16%; +58 K) in 18 lowest reported temperatures of growth, against 47 K for guessing, and by 267 K (50%; +255 K) in 8 of decomposition, or 126 K (24%; +37 K) with graphite, against 86 K. Temperatures outside 50 to 650 °C count as those ends, and without graphite 9 of the 15 precursors didn't decompose below 650 °C. Most of the processes that grew the metal burn the ligands of Ru, Rh or Ir, and none confirms the model's growth from a chloride, or of a silicide or an aluminide.", "Against the tabulated enthalpies of 26 whole reactions of 12 precursors (halides, carbonyls and RuO₄), for each molecule of precursor, the mean absolute error was 1.57 eV (47% of the mean size) in rev-vdW-DF2, 1.59 (47%) in r²SCAN+rVV10, 1.94 (57%) in optB88-vdW and 1.76 (52%) in RPBE. Every one was too far uphill in every method, so the methods' spread doesn't show this error. VASP repeated three of them in all but RPBE, and was a further 0.05 to 0.36 eV uphill (2% to 13% of the error). In rev-vdW-DF2, 93 differences between them of over 0.3 eV (5.1 on average) were 15% off, and 95% had the right sign. So rev-vdW-DF2 missed our pass mark (0.5 eV and 15%). For 3 that burn two precursors' ligands, the mean absolute error was 5.53 eV (8.9% of the mean size) in rev-vdW-DF2, 4.46 (7.1%) in r²SCAN+rVV10, 5.67 (9.1%) in optB88-vdW and 4.88 (7.8%) in RPBE. So rev-vdW-DF2 missed our pass mark (the same).", "Against 15 barriers of small molecules on Ru, Rh, Ir and NiAl, derived from measurements (three are those of functionals that match molecular beams, one of them RPBE), the mean absolute error was 0.41 eV (46% of the mean size) in rev-vdW-DF2, 0.50 (55%) in r²SCAN+rVV10, 0.35 (39%) in optB88-vdW and 0.16 (18%) in RPBE. On average rev-vdW-DF2 put the 7 from the gas 0.56 eV (77%) too low, the 5 splittings on the surface 0.29 eV (31%) too low and the 3 recombinations 0.28 eV (22%) too high. In rev-vdW-DF2, 29 differences between them of over 0.2 eV (0.87 on average) were 58% off, and 86% had the right sign. So rev-vdW-DF2 missed our pass mark (0.2 eV and 25%, with differences under 50% off and 85% right in sign). RPBE met it. Trends between faces are barely tested. No measured case had a halogen, a precursor or a large ligand, or was on Mo or a silicide.", "Against 9 binding energies of H, O and small molecules on Ru, Rh and Ir, derived from measurements, the mean absolute error was 0.33 eV (29% of the mean size) in rev-vdW-DF2, 0.49 (43%) in r²SCAN+rVV10, 0.33 (29%) in optB88-vdW and 0.29 (25%) in RPBE. In rev-vdW-DF2, all of them were too strong. RPBE's error is mostly that of NH₃ and two alkanes, which it binds too weakly or not at all. In rev-vdW-DF2, 7 differences between them of over 0.2 eV (0.61 on average) were 25% off, and 100% had the right sign. So rev-vdW-DF2 missed our pass mark (0.2 eV and 25%, with differences under 50% off and 85% right in sign). Trends between faces are barely tested. No measured case had a halogen, a precursor or a large ligand, or was on Mo or a compound."], "this_network": {"fragments": 104, "steps": {"with a saddle": 147, "with an estimated top": 3}, "layers": 13}, "how_steps_are_given": "Each functional's list is the reaction energy and the barrier (electronic, in eV), and log10 of the rate constant per second at 200, 300 and 400 °C. All are for the bare face, and count from reactants that lie apart, so crowding changes them. A rate is the constant times each reactant's coverage, and a landing's is for one site at its dose's pressure. The bonds and the prefactor are rev-vdW-DF2's, and the prefactor goes with the electronic barrier at 300 °C. The lists of fastest steps rank only scissions, chosen transfers and desorption, and not additions or most other reverse steps, which may be faster.", "cycle": {"simulation": "rev-vdW-DF2's at 400 °C", "outcome": "no growth of Ru, with solid C favoured", "route": "A closed route for one unit of film, which doesn't run at any useful rate. It's pieced together from the commonest steps in any of that simulation's cycles, with a preference for taking up a co-reactant and for ordinary by-products.", "net": {"reaction": "Ru(EtCp)(dmpd)(g) + 2 (CH3)3CNH2(g) → Ru(s) + 10 C2H4(g) + 2 HCN(g)", "electronic energy, and free energy at 200, 300 and 400 °C with each gas at 1 bar, in eV": {"rev-vdW-DF2": [10.64, 2.56, 1.07, -0.41], "r²SCAN+rVV10": [11.68, 3.61, 2.11, 0.64], "optB88-vdW": [10.06, 1.98, 0.49, -0.98], "RPBE": [7.87, -0.21, -1.7, -3.18]}, "agreement": "The functionals disagree on the sign at 300 °C, where they differ by up to 3.81 eV, or 284% of its mean size.", "by_other_methods": {"about": "Enthalpy at 298 K, partly from measurement. The gases and the solid's free atoms are in each method, in Gaussians, with rev-vdW-DF2's vibrations. The atoms condense by their elements' measured enthalpies of sublimation (CRC Handbook, 2000), and a compound forms from its elements in rev-vdW-DF2. It has no spin–orbit coupling, whose lowering of a heavy atom would put deposition further downhill. No rate or simulation uses it. Against the tabulated enthalpies of 12 reductions of gaseous halides and oxides by H₂, the mean absolute error was 0.46 eV (20% of the mean size) in ωB97M-V, 0.55 (23%) in ωB97M(2) and 0.35 (15%) in CCSD(T). So ωB97M-V missed our pass mark (0.5 eV and 15%). On the 26 reactions by which the slabs' methods were checked, the mean absolute error was 0.72 eV (21% of the mean size) in ωB97M-V, 0.85 (25%) in ωB97M(2) and 0.32 (9.4%) in CCSD(T). On the 3 that burn ligands, the mean absolute error was 1.68 eV (2.7% of the mean size) in ωB97M-V, 1.68 (2.7%) in ωB97M(2) and 0.32 (2.1%) in CCSD(T) (on the 1 that gave a value). No scored case had Rh or Ir.", "enthalpy_at_25_°C_eV": {"CCSD(T)": 9.33, "ωB97M-V": 9.39, "ωB97M(2)": 10.2}}}, "doses": [{"dose": "Ru(EtCp)(dmpd)", "sum": "Ru(EtCp)(dmpd)(g) + 18 CCHCHCCHC* + 16 CCHCHC* → Ru(s) + 16 CCHCHC(C)CHC* + 10 C2H4(g) + 18 CCHC*", "steps": [{"step": "Ru(EtCp)(dmpd)(g) → Ru(EtCp)(dmpd)*", "rev-vdW-DF2": [-1.49, 0.0, 3.7, 3.6, 3.6], "r²SCAN+rVV10": [-1.93, 0.0, 3.7, 3.6, 3.6], "optB88-vdW": [-1.49, 0.0, 3.7, 3.6, 3.6], "RPBE": [0.62, 0.62, -7.1, -5.9, -5.0]}, {"step": "Ru(EtCp)(dmpd)* → Ru(CH3C(CH)CHC(CH2)CH3)(EtCp)* + H*", "rev-vdW-DF2": [-2.95, 0.38, 10.8, 11.2, 11.5], "r²SCAN+rVV10": [-3.11, 0.36, 11.1, 11.4, 11.6], "optB88-vdW": [-2.75, 0.55, 9.0, 9.7, 10.2], "RPBE": [-1.98, 1.07, 3.5, 5.1, 6.3], "bonds_at_the_saddle": "C–H 1.45 Å", "log10_prefactor": 14.5}, {"step": "Ru(CH3C(CH)CHC(CH2)CH3)(EtCp)* → Ru(EtCp)* + CH3C(CH)CHC(CH2)CH3*", "rev-vdW-DF2": [-0.31, 0.37, 9.3, 9.9, 10.4], "r²SCAN+rVV10": [-0.4, 0.34, 9.7, 10.2, 10.6], "optB88-vdW": [-0.29, 0.43, 8.7, 9.4, 9.9], "RPBE": [-0.49, 0.33, 9.8, 10.3, 10.7], "bonds_at_the_saddle": "Ru–C 2.72 Å", "log10_prefactor": 13.2}, {"step": "Ru(EtCp)* → Ru(cyclo[C(CHCH3)CHCHCHCH])* + H*", "rev-vdW-DF2": [-0.16, 0.72, 6.3, 7.3, 8.1], "r²SCAN+rVV10": [-0.23, 0.71, 6.4, 7.4, 8.2], "optB88-vdW": [0.09, 0.83, 5.1, 6.3, 7.2], "RPBE": [0.87, 1.09, 2.3, 4.0, 5.3], "bonds_at_the_saddle": "C–H 1.62 Å", "log10_prefactor": 13.6}, {"step": "Ru(cyclo[C(CHCH3)CHCHCHCH])* → Ru* + cyclo[C(CHCH3)CHCHCHCH]*", "rev-vdW-DF2": [-0.47, 0.45, 7.8, 8.7, 9.4], "r²SCAN+rVV10": [-0.49, 0.44, 8.0, 8.9, 9.5], "optB88-vdW": [-0.51, 0.43, 8.1, 8.9, 9.6], "RPBE": [-0.56, 0.45, 7.9, 8.8, 9.4], "bonds_at_the_saddle": "Ru–C 2.54 Å", "log10_prefactor": 12.7}, {"step": "CH3C(CH)CHC(CH2)CH3* → CH3C(C)CHC(CH2)CH3* + H*", "rev-vdW-DF2": [-0.42, 0.18, 12.1, 12.3, 12.5], "r²SCAN+rVV10": [-0.47, 0.18, 12.1, 12.4, 12.5], "optB88-vdW": [-0.4, 0.21, 11.8, 12.1, 12.3], "RPBE": [-0.41, 0.2, 11.9, 12.2, 12.4], "bonds_at_the_saddle": "C–H 1.56 Å", "log10_prefactor": 13.9}, {"step": "CH3C(C)CHC(CH2)CH3* → CH3C(C)CHC(CH)CH3* + H*", "rev-vdW-DF2": [-0.51, 0.31, 10.9, 11.3, 11.6], "r²SCAN+rVV10": [-0.6, 0.26, 11.5, 11.8, 12.0], "optB88-vdW": [-0.42, 0.4, 10.0, 10.6, 11.0], "RPBE": [-0.48, 0.34, 10.6, 11.1, 11.4], "bonds_at_the_saddle": "C–H 1.48 Å", "log10_prefactor": 14.0}, {"step": "CH3C(C)CHC(CH)CH3* → CH3C(C)CHC(C)CH3* + H*", "rev-vdW-DF2": [-0.4, 0.16, 12.3, 12.5, 12.6], "r²SCAN+rVV10": [-0.44, 0.16, 12.4, 12.6, 12.7], "optB88-vdW": [-0.39, 0.19, 12.1, 12.3, 12.5], "RPBE": [-0.4, 0.17, 12.2, 12.4, 12.6], "bonds_at_the_saddle": "C–H 1.56 Å", "log10_prefactor": 13.9}, {"step": "cyclo[C(CHCH3)CHCHCHCH]* → cyclo[C(CHCH2)CHCHCHCH]* + H*", "rev-vdW-DF2": [-0.41, 0.56, 8.0, 8.8, 9.4], "r²SCAN+rVV10": [-0.52, 0.54, 8.2, 9.0, 9.6], "optB88-vdW": [-0.26, 0.66, 6.9, 7.9, 8.7], "RPBE": [-0.18, 0.69, 6.5, 7.6, 8.4], "bonds_at_the_saddle": "C–H 1.38 Å", "log10_prefactor": 13.7}, {"step": "cyclo[C(CHCH2)CHCHCHCH]* → cyclo[C(CHCH)CHCHCHCH]* + H*", "rev-vdW-DF2": [-0.18, 0.42, 9.8, 10.3, 10.7], "r²SCAN+rVV10": [-0.22, 0.42, 9.8, 10.4, 10.8], "optB88-vdW": [-0.1, 0.49, 9.0, 9.7, 10.2], "RPBE": [-0.09, 0.5, 8.9, 9.6, 10.1], "bonds_at_the_saddle": "C–H 1.59 Å", "log10_prefactor": 14.0}, {"step": "CH3C(C)CHC(C)CH3* → CH3C(C)CH* + CH3CC*", "rev-vdW-DF2": [0.49, 1.47, -1.6, 1.1, 2.9], "r²SCAN+rVV10": [0.43, 1.51, -2.0, 0.7, 2.6], "optB88-vdW": [0.57, 1.55, -2.4, 0.4, 2.4], "RPBE": [0.4, 1.47, -1.5, 1.1, 2.9], "bonds_at_the_saddle": "C–C 2.09 Å", "log10_prefactor": 14.0}, {"step": "cyclo[C(CHCH)CHCHCHCH]* → cyclo[C(CHC)CHCHCHCH]* + H*", "rev-vdW-DF2": [-0.24, 0.36, 10.5, 11.0, 11.4], "r²SCAN+rVV10": [-0.29, 0.35, 10.5, 11.0, 11.4], "optB88-vdW": [-0.18, 0.4, 10.0, 10.6, 11.0], "RPBE": [-0.21, 0.38, 10.2, 10.8, 11.2], "bonds_at_the_saddle": "C–H 1.61 Å", "log10_prefactor": 14.1}, {"step": "cyclo[C(CHC)CHCHCHCH]* → CHCHCHC(CH)CHC*", "rev-vdW-DF2": [0.29, 0.95, 3.1, 4.8, 6.0], "r²SCAN+rVV10": [0.22, 1.0, 2.5, 4.3, 5.5], "optB88-vdW": [0.44, 1.01, 2.5, 4.2, 5.5], "RPBE": [0.43, 1.0, 2.5, 4.3, 5.5], "bonds_at_the_saddle": "C–C 1.99 Å", "log10_prefactor": 13.1}, {"step": "CHCHCHC(CH)CHC* → CCHCHC(CH)CHC* + H*", "rev-vdW-DF2": [-0.34, 0.25, 11.5, 11.8, 12.1], "r²SCAN+rVV10": [-0.38, 0.25, 11.5, 11.8, 12.1], "optB88-vdW": [-0.31, 0.27, 11.2, 11.6, 11.9], "RPBE": [-0.33, 0.25, 11.4, 11.8, 12.0], "bonds_at_the_saddle": "C–H 1.60 Å", "log10_prefactor": 14.0}, {"step": "CCHCHC(CH)CHC* → CCHCHC(C)CHC* + H*", "rev-vdW-DF2": [-0.23, 0.34, 10.6, 11.2, 11.6], "r²SCAN+rVV10": [-0.27, 0.39, 10.1, 10.7, 11.2], "optB88-vdW": [-0.18, 0.29, 11.2, 11.6, 12.0], "RPBE": [-0.19, 0.18, 12.4, 12.6, 12.8], "bonds_at_the_saddle": "C–H 1.61 Å", "log10_prefactor": 14.2}, {"step": "CCHCHCCHC* → CCHCHC* + CHC*", "times": "3", "rev-vdW-DF2": [-0.03, 1.11, 2.3, 4.3, 5.7], "r²SCAN+rVV10": [-0.11, 1.12, 2.2, 4.2, 5.6], "optB88-vdW": [0.01, 1.16, 1.7, 3.8, 5.3], "RPBE": [-0.05, 1.13, 2.1, 4.1, 5.6], "bonds_at_the_saddle": "C–C 1.89 Å", "log10_prefactor": 14.0}, {"step": "CH3C(C)CH* → CH3C(C)C* + H*", "rev-vdW-DF2": [0.07, 0.63, 7.6, 8.6, 9.3], "r²SCAN+rVV10": [0.05, 0.65, 7.5, 8.5, 9.2], "optB88-vdW": [0.16, 0.71, 6.8, 7.9, 8.7], "RPBE": [0.14, 0.7, 6.9, 8.0, 8.7], "bonds_at_the_saddle": "C–H 1.66 Å", "log10_prefactor": 14.2}, {"step": "CH3C(C)C* → CH3CC* + C*", "rev-vdW-DF2": [-0.26, 0.82, 5.0, 6.5, 7.6], "r²SCAN+rVV10": [-0.4, 0.82, 5.1, 6.6, 7.6], "optB88-vdW": [-0.23, 0.82, 5.0, 6.5, 7.6], "RPBE": [-0.21, 0.84, 4.9, 6.4, 7.5], "bonds_at_the_saddle": "C–C 2.05 Å", "log10_prefactor": 13.8}, {"step": "CCHCHC* → CHCHC* + C*", "times": "19", "rev-vdW-DF2": [0.28, 1.3, -0.4, 1.9, 3.6], "r²SCAN+rVV10": [0.14, 1.3, -0.4, 2.0, 3.6], "optB88-vdW": [0.3, 1.33, -0.7, 1.7, 3.4], "RPBE": [0.34, 1.35, -1.0, 1.5, 3.2], "bonds_at_the_saddle": "C–C 2.00 Å", "log10_prefactor": 13.4}, {"step": "CHCHC* → CCHC* + H*", "times": "19", "rev-vdW-DF2": [0.09, 0.65, 7.6, 8.6, 9.3], "r²SCAN+rVV10": [0.06, 0.66, 7.5, 8.5, 9.2], "optB88-vdW": [0.17, 0.73, 6.7, 7.9, 8.7], "RPBE": [0.14, 0.7, 7.0, 8.1, 8.9], "bonds_at_the_saddle": "C–H 1.67 Å", "log10_prefactor": 14.3}, {"step": "CH3CC* → CH3C* + C*", "times": "2", "rev-vdW-DF2": [-0.33, 0.95, 3.1, 4.8, 6.0], "r²SCAN+rVV10": [-0.43, 0.98, 2.9, 4.6, 5.9], "optB88-vdW": [-0.35, 0.95, 3.2, 4.9, 6.1], "RPBE": [-0.28, 0.96, 3.0, 4.7, 5.9], "bonds_at_the_saddle": "C–C 2.07 Å", "log10_prefactor": 13.2}, {"step": "CCHC* → CHC* + C*", "rev-vdW-DF2": [-0.33, 0.91, 4.3, 5.9, 7.1], "r²SCAN+rVV10": [-0.47, 0.86, 4.7, 6.3, 7.4], "optB88-vdW": [-0.3, 0.95, 3.9, 5.6, 6.8], "RPBE": [-0.27, 0.96, 3.7, 5.5, 6.7], "bonds_at_the_saddle": "C–C 1.90 Å", "log10_prefactor": 13.9}, {"step": "CCHCHCCHC* + C* → CCHCHC(C)CHC*", "times": "15", "rev-vdW-DF2": [0.17, 1.16, 0.6, 2.7, 4.3], "r²SCAN+rVV10": [0.28, 1.32, -1.2, 1.3, 3.0], "optB88-vdW": [0.17, 1.07, 1.5, 3.5, 4.9], "RPBE": [0.19, 1.01, 2.1, 4.0, 5.3], "bonds_at_the_saddle": "C–C 2.16 Å", "log10_prefactor": 12.9}, {"step": "CH3C* → CH2C* + H*", "times": "2", "rev-vdW-DF2": [-0.1, 0.47, 8.3, 8.9, 9.4], "r²SCAN+rVV10": [-0.18, 0.42, 8.8, 9.3, 9.8], "optB88-vdW": [-0.01, 0.56, 7.3, 8.1, 8.7], "RPBE": [0.08, 0.64, 6.5, 7.5, 8.2], "bonds_at_the_saddle": "C–H 1.61 Å", "log10_prefactor": 13.1}, {"step": "C* + H* → CH*", "times": "4", "rev-vdW-DF2": [-0.05, 0.79, 4.9, 6.4, 7.5], "r²SCAN+rVV10": [0.04, 0.86, 4.2, 5.8, 7.0], "optB88-vdW": [-0.11, 0.79, 5.0, 6.4, 7.5], "RPBE": [-0.12, 0.78, 5.1, 6.6, 7.6], "bonds_at_the_saddle": "C–H 1.62 Å", "log10_prefactor": 13.4}, {"step": "CH* + C* → CHC*", "times": "4", "rev-vdW-DF2": [0.3, 1.35, -1.4, 1.1, 2.9], "r²SCAN+rVV10": [0.41, 1.48, -2.8, 0.0, 1.9], "optB88-vdW": [0.32, 1.36, -1.5, 1.1, 2.8], "RPBE": [0.26, 1.31, -0.9, 1.5, 3.2], "bonds_at_the_saddle": "C–C 2.12 Å", "log10_prefactor": 13.0}, {"step": "CHC* + H* → CH2C*", "times": "8", "rev-vdW-DF2": [0.1, 0.9, 3.8, 5.4, 6.6], "r²SCAN+rVV10": [0.18, 0.94, 3.3, 5.1, 6.3], "optB88-vdW": [-0.03, 0.91, 3.7, 5.4, 6.6], "RPBE": [-0.05, 0.89, 3.9, 5.6, 6.8], "bonds_at_the_saddle": "C–H 1.48 Å", "log10_prefactor": 13.4}, {"step": "CH2C* + H* → CH2CH*", "times": "10", "rev-vdW-DF2": [0.52, 0.62, 6.5, 7.7, 8.5], "r²SCAN+rVV10": [0.57, 0.66, 6.1, 7.3, 8.2], "optB88-vdW": [0.5, 0.62, 6.5, 7.7, 8.5], "RPBE": [0.49, 0.6, 6.7, 7.8, 8.6], "bonds_at_the_saddle": "C–H 1.52 Å", "log10_prefactor": 13.1}, {"step": "CH2CH* + H* → C2H4*", "times": "10", "rev-vdW-DF2": [0.31, 0.59, 6.7, 7.9, 8.7], "r²SCAN+rVV10": [0.35, 0.62, 6.4, 7.6, 8.4], "optB88-vdW": [0.27, 0.59, 6.7, 7.9, 8.7], "RPBE": [0.28, 0.58, 6.8, 8.0, 8.7], "bonds_at_the_saddle": "C–H 1.57 Å", "log10_prefactor": 13.1}, {"step": "C2H4* → C2H4(g)", "times": "10", "rev-vdW-DF2": [1.45, 1.45, 1.4, 4.1, 6.0], "r²SCAN+rVV10": [1.72, 1.72, -1.5, 1.7, 3.9], "optB88-vdW": [1.28, 1.28, 3.3, 5.6, 7.3], "RPBE": [0.53, 0.53, 11.2, 12.2, 12.9], "log10_prefactor": 16.9}, {"step": "Ru* → Ru(s)", "reaction_energy_eV": {"rev-vdW-DF2": -1.34, "r²SCAN+rVV10": -1.37, "optB88-vdW": -1.26, "RPBE": -1.24}}]}, {"dose": "(CH3)3CNH2", "sum": "2 (CH3)3CNH2(g) + 16 CCHCHC(C)CHC* + 18 CCHC* → 18 CCHCHCCHC* + 16 CCHCHC* + 2 HCN(g)", "steps": [{"step": "(CH3)3CNH2(g) → (CH3)3CNH2*", "times": "2", "rev-vdW-DF2": [-1.44, 0.0, 5.0, 4.9, 4.9], "r²SCAN+rVV10": [-1.65, 0.0, 5.0, 4.9, 4.9], "optB88-vdW": [-1.48, 0.0, 5.0, 4.9, 4.9], "RPBE": [-0.3, 0.0, 3.5, 3.1, 2.9]}, {"step": "(CH3)3CNH2* → CH3C(CH2)(CH3)NH2* + H*", "times": "2", "rev-vdW-DF2": [-0.31, 0.57, 7.8, 8.6, 9.2], "r²SCAN+rVV10": [-0.42, 0.56, 7.9, 8.7, 9.3], "optB88-vdW": [-0.15, 0.69, 6.5, 7.5, 8.3], "RPBE": [0.06, 0.85, 4.8, 6.2, 7.1], "bonds_at_the_saddle": "C–H 1.55 Å", "log10_prefactor": 13.6}, {"step": "CH3C(CH2)(CH3)NH2* → CH3C(CH)(CH3)NH2* + H*", "times": "2", "rev-vdW-DF2": [-0.33, 0.34, 10.5, 11.0, 11.4], "r²SCAN+rVV10": [-0.37, 0.36, 10.3, 10.9, 11.2], "optB88-vdW": [-0.25, 0.38, 10.1, 10.7, 11.1], "RPBE": [-0.23, 0.39, 10.0, 10.6, 11.0], "bonds_at_the_saddle": "C–H 1.64 Å", "log10_prefactor": 14.0}, {"step": "CH3C(CH)(CH3)NH2* → CH3C(C)(CH3)NH2* + H*", "times": "2", "rev-vdW-DF2": [-0.56, 0.24, 11.4, 11.7, 11.9], "r²SCAN+rVV10": [-0.64, 0.22, 11.5, 11.8, 12.0], "optB88-vdW": [-0.51, 0.27, 11.0, 11.4, 11.7], "RPBE": [-0.52, 0.29, 10.8, 11.2, 11.5], "bonds_at_the_saddle": "C–H 1.58 Å", "log10_prefactor": 13.7}, {"step": "CCHCHC(C)CHC* → CCHCHCCHC* + C*", "times": "16", "rev-vdW-DF2": [-0.17, 0.99, 3.0, 4.8, 6.1], "r²SCAN+rVV10": [-0.28, 1.05, 2.4, 4.3, 5.7], "optB88-vdW": [-0.17, 0.9, 4.0, 5.6, 6.8], "RPBE": [-0.19, 0.83, 4.7, 6.3, 7.3], "bonds_at_the_saddle": "C–C 2.16 Å", "log10_prefactor": 13.5}, {"step": "CH3C(C)(CH3)NH2* → CH3C(C)CH3* + NH2*", "times": "2", "rev-vdW-DF2": [-0.39, 0.97, 4.0, 5.7, 6.8], "r²SCAN+rVV10": [-0.44, 1.0, 3.6, 5.4, 6.6], "optB88-vdW": [-0.38, 0.95, 4.1, 5.8, 7.0], "RPBE": [-0.31, 1.05, 3.1, 4.9, 6.2], "bonds_at_the_saddle": "C–N 2.08 Å", "log10_prefactor": 14.2}, {"step": "CH3C(C)CH3* → CH3C(C)CH2* + H*", "times": "2", "rev-vdW-DF2": [-0.27, 0.71, 6.5, 7.6, 8.3], "r²SCAN+rVV10": [-0.39, 0.73, 6.3, 7.4, 8.2], "optB88-vdW": [-0.12, 0.83, 5.3, 6.5, 7.5], "RPBE": [-0.04, 0.87, 4.8, 6.2, 7.2], "bonds_at_the_saddle": "C–H 1.57 Å", "log10_prefactor": 13.8}, {"step": "CH3C(C)CH2* → CH3C(C)CH* + H*", "times": "2", "rev-vdW-DF2": [-0.24, 0.34, 10.6, 11.1, 11.4], "r²SCAN+rVV10": [-0.27, 0.34, 10.6, 11.0, 11.4], "optB88-vdW": [-0.2, 0.38, 10.1, 10.7, 11.1], "RPBE": [-0.22, 0.36, 10.4, 10.9, 11.2], "bonds_at_the_saddle": "C–H 1.59 Å", "log10_prefactor": 14.0}, {"step": "CH3C(C)CH* → CH3C(C)C* + H*", "times": "2", "values": "as above"}, {"step": "CH3C(C)C* → CH3CC* + C*", "times": "2", "values": "as above"}, {"step": "CH3CC* → CH3C* + C*", "times": "2", "values": "as above"}, {"step": "CH3C* → CH2C* + H*", "times": "2", "values": "as above"}, {"step": "CH2C* → CHC* + H*", "times": "2", "rev-vdW-DF2": [-0.1, 0.81, 6.2, 7.5, 8.4], "r²SCAN+rVV10": [-0.18, 0.77, 6.6, 7.8, 8.7], "optB88-vdW": [0.03, 0.94, 4.8, 6.3, 7.4], "RPBE": [0.05, 0.93, 4.9, 6.4, 7.4], "bonds_at_the_saddle": "C–H 1.48 Å", "log10_prefactor": 14.6}, {"step": "NH2* → NH* + H*", "times": "2", "rev-vdW-DF2": [-0.68, 0.69, 7.2, 8.2, 9.0], "r²SCAN+rVV10": [-0.77, 0.69, 7.2, 8.2, 9.0], "optB88-vdW": [-0.62, 0.75, 6.6, 7.7, 8.5], "RPBE": [-0.55, 0.79, 6.1, 7.3, 8.2], "bonds_at_the_saddle": "N–H 1.36 Å", "log10_prefactor": 14.3}, {"step": "NH* → H* + N*", "times": "2", "rev-vdW-DF2": [-0.18, 1.07, 3.3, 5.1, 6.3], "r²SCAN+rVV10": [-0.25, 1.1, 3.0, 4.8, 6.1], "optB88-vdW": [-0.13, 1.12, 2.9, 4.7, 6.0], "RPBE": [-0.15, 1.09, 3.2, 5.0, 6.2], "bonds_at_the_saddle": "N–H 1.44 Å", "log10_prefactor": 14.5}, {"step": "CCHC* + H* → CHCHC*", "times": "18", "rev-vdW-DF2": [-0.09, 0.56, 7.3, 8.3, 9.1], "r²SCAN+rVV10": [-0.06, 0.6, 6.9, 8.0, 8.8], "optB88-vdW": [-0.17, 0.56, 7.3, 8.4, 9.1], "RPBE": [-0.14, 0.56, 7.3, 8.4, 9.1], "bonds_at_the_saddle": "C–H 1.67 Å", "log10_prefactor": 13.3}, {"step": "CHCHC* + C* → CCHCHC*", "times": "18", "rev-vdW-DF2": [-0.28, 1.02, 2.0, 3.9, 5.3], "r²SCAN+rVV10": [-0.14, 1.16, 0.5, 2.7, 4.2], "optB88-vdW": [-0.3, 1.04, 1.8, 3.8, 5.1], "RPBE": [-0.34, 1.01, 2.1, 4.0, 5.4], "bonds_at_the_saddle": "C–C 2.00 Å", "log10_prefactor": 12.9}, {"step": "CCHCHC* + CHC* → CCHCHCCHC*", "times": "2", "rev-vdW-DF2": [0.03, 1.13, 0.9, 3.0, 4.5], "r²SCAN+rVV10": [0.11, 1.23, -0.1, 2.2, 3.8], "optB88-vdW": [-0.01, 1.15, 0.8, 2.9, 4.4], "RPBE": [0.05, 1.18, 0.4, 2.6, 4.2], "bonds_at_the_saddle": "C–C 1.89 Å", "log10_prefactor": 13.0}, {"step": "C* + H* → CH*", "times": "2", "values": "as above"}, {"step": "CH* + N* → HCN*", "times": "2", "rev-vdW-DF2": [1.1, 1.74, -5.2, -1.9, 0.4], "r²SCAN+rVV10": [1.22, 1.9, -6.9, -3.3, -0.8], "optB88-vdW": [1.12, 1.76, -5.4, -2.1, 0.2], "RPBE": [1.07, 1.7, -4.8, -1.6, 0.6], "bonds_at_the_saddle": "C–N 1.88 Å", "log10_prefactor": 13.4}, {"step": "HCN* → HCN(g)", "times": "2", "rev-vdW-DF2": [2.05, 2.05, -4.6, -0.9, 1.7], "r²SCAN+rVV10": [2.3, 2.3, -7.3, -3.1, -0.2], "optB88-vdW": [1.86, 1.86, -2.7, 0.7, 3.1], "RPBE": [1.21, 1.21, 4.3, 6.4, 8.0], "log10_prefactor": 17.1}]}]}, "competing_reactions": {"fastest_steps_of_each_reactant_and_ligand": {"Ru(EtCp)(dmpd)*": [{"step": "Ru(EtCp)(dmpd)* → Ru(CH3C(CH)CHC(CH2)CH3)(EtCp)* + H*", "values": "as above"}, {"step": "Ru(EtCp)(dmpd)* → Ru(cyclo[C(CHCH3)CHCHCHCH])(dmpd)* + H*", "rev-vdW-DF2": [-2.78, 0.31, 10.2, 10.6, 10.9], "r²SCAN+rVV10": [-3.01, 0.33, 9.9, 10.4, 10.7], "optB88-vdW": [-2.47, 0.43, 8.9, 9.5, 10.0], "RPBE": [-1.11, 0.55, 7.6, 8.4, 9.1], "bonds_at_the_saddle": "C–H 1.43 Å", "log10_prefactor": 13.3}, {"step": "Ru(EtCp)(dmpd)* → Ru(EtCp)* + dmpd*", "note": "Its top isn't a converged saddle, but is held where a learned potential's was.", "rev-vdW-DF2": [-2.82, 0.77, 5.0, 6.3, 7.2], "r²SCAN+rVV10": [-3.05, 0.83, 4.3, 5.8, 6.8], "optB88-vdW": [-2.63, 0.8, 4.6, 6.0, 7.0], "RPBE": [-2.04, 0.89, 3.7, 5.3, 6.3], "log10_prefactor": 13.1}, {"step": "Ru(EtCp)(dmpd)* → Ru(EtCp)(dmpd)(g)", "rev-vdW-DF2": [1.49, 1.49, 1.3, 4.0, 6.0], "r²SCAN+rVV10": [1.93, 1.93, -3.4, 0.2, 2.7], "optB88-vdW": [1.49, 1.49, 1.3, 4.0, 6.0], "RPBE": [-0.62, 0.0, 13.0, 13.1, 13.1], "log10_prefactor": 17.2}], "(CH3)3CNH2*": [{"step": "(CH3)3CNH2* → CH3C(CH2)(CH3)NH2* + H*", "values": "as above"}, {"step": "(CH3)3CNH2* → (CH3)3CNH2(g)", "rev-vdW-DF2": [1.44, 1.44, 2.4, 4.9, 6.7], "r²SCAN+rVV10": [1.65, 1.65, 0.2, 3.1, 5.1], "optB88-vdW": [1.48, 1.48, 1.9, 4.5, 6.3], "RPBE": [0.3, 0.3, 13.0, 13.1, 13.1], "log10_prefactor": 17.6}], "dmpd*": [{"step": "dmpd* → CH3C(CH)CHC(CH2)CH3* + H*", "rev-vdW-DF2": [-0.44, 0.32, 10.8, 11.2, 11.5], "r²SCAN+rVV10": [-0.46, 0.3, 11.1, 11.5, 11.7], "optB88-vdW": [-0.41, 0.39, 10.1, 10.6, 11.0], "RPBE": [-0.43, 0.35, 10.5, 11.0, 11.3], "bonds_at_the_saddle": "C–H 1.56 Å", "log10_prefactor": 14.1}], "(EtCp)*": [{"step": "(EtCp)* → cyclo[C(CHCH3)CHCHCHCH]* + H*", "rev-vdW-DF2": [-0.63, 0.17, 12.1, 12.3, 12.4], "r²SCAN+rVV10": [-0.68, 0.17, 12.1, 12.2, 12.4], "optB88-vdW": [-0.57, 0.24, 11.4, 11.7, 11.9], "RPBE": [-0.48, 0.24, 11.3, 11.6, 11.8], "bonds_at_the_saddle": "C–H 1.46 Å", "log10_prefactor": 13.7}]}, "the_precursor_alone": {"about": "One dose and purge of the precursor on the clean face at 400 °C, in rev-vdW-DF2's simulation.", "gases_given_off_less_taken_up_per_nm2": {"H2(g)": 9.0, "Ru(EtCp)(dmpd)(g)": -1.3}, "left_on_each_nm2": {"CCHCHC*": 2.2, "CCHCHC(C)CHC*": 1.1, "CCHC*": 0.38, "CCHCHCCHC*": 0.095}, "one_of_its_routes": "Ru(EtCp)(dmpd)(g) → Ru(s) + CCHCHC(C)CHC* + CCHCHC* + CCHC* + 7 H2(g)", "steps": [{"step": "Ru(EtCp)(dmpd)(g) → Ru(EtCp)(dmpd)*", "values": "as above"}, {"step": "Ru(EtCp)(dmpd)* → Ru(CH3C(CH)CHC(CH2)CH3)(EtCp)* + H*", "values": "as above"}, {"step": "Ru(CH3C(CH)CHC(CH2)CH3)(EtCp)* → Ru(EtCp)* + CH3C(CH)CHC(CH2)CH3*", "values": "as above"}, {"step": "Ru(EtCp)* → Ru(cyclo[C(CHCH3)CHCHCHCH])* + H*", "values": "as above"}, {"step": "Ru(cyclo[C(CHCH3)CHCHCHCH])* → Ru* + cyclo[C(CHCH3)CHCHCHCH]*", "values": "as above"}, {"step": "CH3C(CH)CHC(CH2)CH3* → CH3C(C)CHC(CH2)CH3* + H*", "values": "as above"}, {"step": "CH3C(C)CHC(CH2)CH3* → CH3C(C)CHC(CH)CH3* + H*", "values": "as above"}, {"step": "CH3C(C)CHC(CH)CH3* → CH3C(C)CHC(C)CH3* + H*", "values": "as above"}, {"step": "cyclo[C(CHCH3)CHCHCHCH]* → cyclo[C(CHCH2)CHCHCHCH]* + H*", "values": "as above"}, {"step": "cyclo[C(CHCH2)CHCHCHCH]* → cyclo[C(CHCH)CHCHCHCH]* + H*", "values": "as above"}, {"step": "CH3C(C)CHC(C)CH3* → CH3C(C)CH* + CH3CC*", "values": "as above"}, {"step": "cyclo[C(CHCH)CHCHCHCH]* → cyclo[C(CHC)CHCHCHCH]* + H*", "values": "as above"}, {"step": "cyclo[C(CHC)CHCHCHCH]* → CHCHCHC(CH)CHC*", "values": "as above"}, {"step": "CHCHCHC(CH)CHC* → CCHCHC(CH)CHC* + H*", "values": "as above"}, {"step": "CCHCHC(CH)CHC* → CCHCHC(C)CHC* + H*", "values": "as above"}, {"step": "CH3C(C)CH* → CH3C(C)C* + H*", "values": "as above"}, {"step": "CH3C(C)C* → CH3CC* + C*", "values": "as above"}, {"step": "CH3CC* → CH3C* + C*", "times": "2", "values": "as above"}, {"step": "CH3C* → CH2C* + H*", "times": "2", "values": "as above"}, {"step": "CH2C* → CHC* + H*", "times": "2", "values": "as above"}, {"step": "CHC* + C* → CCHC*", "times": "2", "rev-vdW-DF2": [0.33, 1.23, 0.0, 2.3, 3.9], "r²SCAN+rVV10": [0.47, 1.34, -1.1, 1.4, 3.1], "optB88-vdW": [0.3, 1.25, -0.1, 2.2, 3.8], "RPBE": [0.27, 1.23, 0.1, 2.3, 3.9], "bonds_at_the_saddle": "C–C 1.90 Å", "log10_prefactor": 13.1}, {"step": "CCHC* + H* → CHCHC*", "values": "as above"}, {"step": "CHCHC* + C* → CCHCHC*", "values": "as above"}, {"step": "2 H* → H2*, with no saddle by assumption", "times": "7", "note": "Many starts of H2* fell apart as they relaxed on the learned potential PET-MAD, so the simulation lets it split and rejoin with no saddle, beside any path that has one. DFT didn't test that.", "reaction_energy_eV": {"rev-vdW-DF2": 0.71, "r²SCAN+rVV10": 0.77, "optB88-vdW": 0.67, "RPBE": 0.66}}, {"step": "H2* → H2(g)", "times": "7", "rev-vdW-DF2": [0.52, 0.52, 9.1, 9.9, 10.5], "r²SCAN+rVV10": [0.69, 0.69, 7.3, 8.5, 9.3], "optB88-vdW": [0.44, 0.44, 9.9, 10.6, 11.1], "RPBE": [0.28, 0.28, 11.6, 12.0, 12.3], "log10_prefactor": 14.5}, {"step": "Ru* → Ru(s)", "values": "as above"}]}, "by_thermodynamics": {"about": "Each reactant's most favourable overall reaction by itself or with the film, whatever its rate, among the calculated solids and this network's gases, by rev-vdW-DF2's free energy at 300 °C.", "Ru(EtCp)(dmpd)": {"reaction": "Ru(EtCp)(dmpd)(g) → Ru(s) + 9 C(s) + 5 CH4(g)", "electronic energy, and free energy at 200, 300 and 400 °C with each gas at 1 bar, in eV": {"rev-vdW-DF2": [-5.27, -7.92, -8.41, -8.88], "r²SCAN+rVV10": [-5.35, -8.01, -8.5, -8.97], "optB88-vdW": [-5.42, -8.07, -8.56, -9.03], "RPBE": [-4.61, -7.27, -7.76, -8.23]}, "agreement": "The functionals agree on the sign at 300 °C, where they differ by up to 0.80 eV, or 10% of its mean size."}, "(CH3)3CNH2": {"reaction": "(CH3)3CNH2(g) → 5/4 C(s) + 1/2 N2(g) + 11/4 CH4(g)", "electronic energy, and free energy at 200, 300 and 400 °C with each gas at 1 bar, in eV": {"rev-vdW-DF2": [-0.53, -2.19, -2.48, -2.77], "r²SCAN+rVV10": [-0.49, -2.15, -2.44, -2.73], "optB88-vdW": [-0.62, -2.29, -2.58, -2.87], "RPBE": [-0.92, -2.58, -2.88, -3.17]}, "agreement": "The functionals agree on the sign at 300 °C, where they differ by up to 0.44 eV, or 17% of its mean size."}}, "decomposition_in_the_gas": {"method": "Single points in Gaussian bases in our DFT code, on PBE0-D3(BJ) structures, for the single steps that a search with the learned potential OrbMol-v2 found likeliest. Saddles have transition-state theory's rates, and bonds that break without one a ceiling, from rejoining at every collision. The rates are for 10 Pa of the vapour in 100 Pa of N2, and are forward ones alone, so less is lost where the products rejoin. Surfaces, chains and routes of several steps aren't counted, and can be far faster. Against 5 measured rates of silanes' and aluminium alkyls' eliminations at high pressure, the rates were off by a mean factor of 18.1 in ωB97M-V, 19.8 in PBE0-D3(BJ) and 86.0 in r²SCAN-D4. As free-energy barriers, in ωB97M-V, 8 differences between them of over 0.2 eV (0.68 on average) were 29% off, and 100% had the right sign. So ωB97M-V missed our pass mark (tenfold, with differences under 50% off and 85% right in sign). No transition metal's rate was checked, nor the slowing at low pressure. These rates aren't in the simulation.", "Ru(EtCp)(dmpd)": {"fastest_at_400_°C": "Ru(EtCp)(dmpd) → Ru(cyclo[C(CH2)CHCHCHCH])(dmpd) + CH3", "log10 of a ceiling on the calculated channels' forward rate per second at 200, 300 and 400 °C": {"ωB97M-V": [-18.6, -11.9, -7.2], "PBE0-D3(BJ)": [-16.9, -10.5, -6.0], "r²SCAN-D4": [-13.4, -7.6, -3.6], "ωB97M(2)": [-18.8, -12.1, -7.4]}}, "(CH3)3CNH2": {"fastest_at_400_°C": "(CH3)3CNH2 → CH3C(CH3)NH2 + CH3", "log10 of a ceiling on the calculated channels' forward rate per second at 200, 300 and 400 °C": {"ωB97M-V": [-17.9, -11.6, -7.0], "PBE0-D3(BJ)": [-16.1, -9.9, -5.6], "r²SCAN-D4": [-13.8, -7.9, -3.9], "ωB97M(2)": [-18.6, -12.3, -7.6], "CCSD(T)": [-18.3, -11.8, -7.1]}}}}, "simulated_growth": {"about": "Simulated every 25 °C. Growth is the metal's atoms a nm² in the last cycle, and counts from 0.15. It's unlimited, as in chemical vapour deposition, if it's over 30 or if a dose of the precursor by itself still deposits over a quarter as much after 200 to 1,900 s of it, on the shared steps, which lack any traps or routes that this cycle's add. That deposit may then still be changing, by tenfold or more. What one reactant deposits otherwise is named at about that share, and etching is a net loss of the metal. Such rates assume an endless supply of gas. Self-limited growth needn't be saturated, since the cycle may clear the residues that stop a reactant by itself. A window is where growth is self-limited, the metal's share of the deposit is within 9 at.% of the film's, the precursor doesn't go on depositing with its residues, and no foreign solid is named. One is named only if it's favoured at the end of every dose (in unlimited growth, of the precursor's), among the elements and the incomplete set of compounds, nearly all binary, that were calculated. The face also has to hold over one atom a nm² of each of its foreign elements, even if only in whole ligands, so a solid may be favoured within a window too. Of several, the one that gains most for each of its atoms is named, though another may be more stable. All four functionals put every checked deposition from a halide, a carbonyl or RuO4 too far uphill, by about half of its enthalpy's mean size, so a lack of growth, or etching, may be false even where they agree.", "doubt": "The precursor's carbon has no sink in the model's main runs, so any that stays shuts the face, and limits the growth by assumption. A lack of deposition by the precursor alone, or a window's upper end, is therefore no sign that it's stable. In the other limit, if its carbon can also become graphite with no barrier, which may be too easy, the precursor alone first goes on depositing at 250 °C in rev-vdW-DF2. Only bare C atoms and chains become graphite, so any other fragments can jam the face, and delay that by over 100 K.", "rev-vdW-DF2": {"outcomes": {"50 to 650 °C": "no growth of Ru, with solid C favoured"}, "°C": [100, 150, 200, 250, 300, 350, 400], "Ru in a cycle": [0, 0, 0, 0, 0, 0, 0], "Ru from the precursor alone, with no sink for its carbon": [0, 0, 0, 0, 0, 0, 0], "Ru from the precursor alone, if its residues can form solids, and its carbon graphite, with no barrier": [0, 0, 0, 1.5, 3.6, 25, 530], "C left in broken ligands by its first dose": [20, 20, 20, 19, 19, 19, 19], "at_400_°C_where_the_cycles_give_no_growth": {"left_on_each_nm2": {"CCHCHC(C)CHC*": 2.4, "CCHCHC*": 0.61, "CCHC*": 0.26, "N*": 0.22}, "most_limiting_step": "The face is still slowly filling with C, of which the doses remove less than they bring."}}, "r²SCAN+rVV10": {"outcomes": {"50 to 650 °C": "no growth of Ru, with solid C favoured"}, "°C": [100, 150, 200, 250, 300, 350, 400], "Ru in a cycle": [0, 0, 0, 0, 0, 0, 0], "Ru from the precursor alone, with no sink for its carbon": [0, 0, 0, 0, 0, 0, 0], "Ru from the precursor alone, if its residues can form solids, and its carbon graphite, with no barrier": [0, 0, 0, 0, 1.6, 4.0, 42], "C left in broken ligands by its first dose": [21, 20, 20, 20, 19, 19, 19], "at_400_°C_where_the_cycles_give_no_growth": {"left_on_each_nm2": {"CCHCHC(C)CHC*": 2.0, "CCHCHC*": 1.1, "CCHC*": 0.25, "N*": 0.22}, "most_limiting_step": "The face is still slowly filling with C, of which the doses remove less than they bring."}}, "optB88-vdW": {"outcomes": {"50 to 650 °C": "no growth of Ru, with solid C favoured"}, "°C": [100, 150, 200, 250, 300, 350, 400], "Ru in a cycle": [0, 0, 0, 0, 0, 0, 0], "Ru from the precursor alone, with no sink for its carbon": [0, 0, 0, 0, 0, 0, 0], "Ru from the precursor alone, if its residues can form solids, and its carbon graphite, with no barrier": [0, 0, 0, 1.2, 3.9, 30, 380], "C left in broken ligands by its first dose": [18, 18, 18, 18, 18, 18, 18], "at_400_°C_where_the_cycles_give_no_growth": {"left_on_each_nm2": {"CCHCHC(C)CHC*": 2.4, "CCHCHC*": 0.58, "N*": 0.32, "CCHC*": 0.2}, "most_limiting_step": "The face is still slowly filling with C, of which the doses remove less than they bring."}}, "RPBE": {"outcomes": {"50 to 200 °C": "no growth of Ru", "225 to 650 °C": "no growth of Ru, with solid C favoured"}, "°C": [100, 150, 200, 250, 300, 350, 400], "Ru in a cycle": [0, 0, 0, 0, 0, 0, 0], "Ru from the precursor alone, with no sink for its carbon": [0, 0, 0, 0, 0, 0, 0], "Ru from the precursor alone, if its residues can form solids, and its carbon graphite, with no barrier": [0, 0, 0, 0, 0, 0, 0], "C left in broken ligands by its first dose": [0, 0, 0, 0, 0, 0, 0], "at_400_°C_where_the_cycles_give_no_growth": {"left_on_each_nm2": {"C*": 3.0, "N*": 0.73}}}, "rev-vdW-DF2, if every adsorbate crowds every other": {"50 to 650 °C": "no growth of Ru, with solid C favoured"}}, "one_simulated_cycle": {"about": "Cycle 100 of rev-vdW-DF2's simulation at 400 °C, on each nm². Only the largest amounts are given.", "doses": [{"dose": "Ru(EtCp)(dmpd)", "gases_given_off_less_taken_up": {}, "left_after_its_purge": {"CCHCHC(C)CHC*": 2.4, "CCHCHC*": 0.61, "CCHC*": 0.26, "N*": 0.21}}, {"dose": "(CH3)3CNH2", "gases_given_off_less_taken_up": {}, "left_after_its_purge": {"CCHCHC(C)CHC*": 2.4, "CCHCHC*": 0.61, "CCHC*": 0.26, "N*": 0.22}}]}, "simulated_window_up_to_400_°C": {"rev-vdW-DF2": "none", "r²SCAN+rVV10": "none", "optB88-vdW": "none", "RPBE": "none", "agreement": "No functional has one.", "rev-vdW-DF2, if every adsorbate crowds every other": "none"}}